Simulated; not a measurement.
{"formula": "AlVO4", "space_group": "P-1", "property": "point defect", "of": {"defect": "interstitial Al"}, "method": {"name": "HSE06 supercell at one k-point, with the atoms held where r²SCAN left them after a search in PBEsol, and corrected for its size", "program": "VASP 6.6.1, with our DFT code for the band gap and the permittivities, and pydefect 0.10.1 for the correction", "known_error": "This sort of defect wasn't checked systematically, but donors' levels deeper than 0.1 eV were 0.3 eV from measured ones on average, and anion vacancies' 0.5 eV."}, "notes": ["Charges from +3 to −1 were calculated, in a supercell of 108 atoms whose images lie 10.7 Å apart. There, at one mean-value k-point, away from Γ, VASP relaxed 17 defect structures with PBEsol, and then, with r²SCAN, the best at each charge that the defect held. A relaxation stops, often at its first step in the second functional, once it is predicted to gain under 4 meV more in the first or 8 meV in the second, and that gain is counted. One that runs out of steps may have up to 50 meV left. The size correction (after Kumagai and Oba) uses a static permittivity of 7.8 to 9.4 by axis.", "Each charge's spin was chosen in PBEsol, at a k-point that splits degenerate levels, so a higher one may be the true one. Only its likeliest places were calculated, so a lower one may have been missed. Only the nearest neighbours are listed, so longer bonds may be left out.", "In such a compound of V, HSE06's gap may be too wide as well as too narrow, and the levels' depths err with it.", "The remaining notes are on the crystal's structure and ground state.", "In our tests on thirteen oxides of pentavalent V, the gap in r²SCAN was from 13% narrower than the measured one to 30% wider, and more often wider."], "caution": "Some of these results are doubtful; see the notes after them.", "structure": {"cell": {"a": 6.523, "b": 7.744, "c": 9.12, "alpha": 96.21, "beta": 107.21, "gamma": 101.43}, "sites": [["Al", "2i", 0.0372, 0.1926, 0.4924], ["Al", "2i", 0.2509, 0.8003, 0.0918], ["Al", "2i", 0.4609, 0.383, 0.7101], ["V", "2i", 0.0029, 0.4963, 0.7552], ["V", "2i", 0.196, 0.1002, 0.8438], ["V", "2i", 0.4831, 0.1997, 0.3751], ["O", "2i", 0.0426, 0.2007, 0.9255], ["O", "2i", 0.0492, 0.0233, 0.6427], ["O", "2i", 0.0492, 0.349, 0.3522], ["O", "2i", 0.1553, 0.3684, 0.6741], ["O", "2i", 0.1594, 0.5976, 0.9319], ["O", "2i", 0.2486, 0.6353, 0.2365], ["O", "2i", 0.2529, 0.7972, 0.5326], ["O", "2i", 0.2577, 0.935, 0.9342], ["O", "2i", 0.3546, 0.2267, 0.5239], ["O", "2i", 0.3582, 0.0093, 0.246], ["O", "2i", 0.4562, 0.2427, 0.8612], ["O", "2i", 0.4778, 0.3818, 0.2852]], "relaxed_in": "r²SCAN", "starting_structure": "a calculated one from the Materials Project"}, "values": {"host_band_gap_eV": 4.72, "stable_charges": [3, 2, 0], "transition_levels": [{"charges": "+3/+2", "above_valence_band_eV": 1.5, "below_conduction_band_eV": 3.21}, {"charges": "+2/0", "above_valence_band_eV": 2.82, "below_conduction_band_eV": 1.9}]}, "ground_state": {"method": "r²SCAN", "program": "our DFT code", "energy_above_hull_meV_per_atom": 0, "magnetic_order": "none"}, "notes_on_the_results": {"notes": ["VASP then ran HSE06 on four of the defect's structures and on the perfect cell, with the atoms held. Those are the states that were stable in r²SCAN or might become so, and the hybrid hasn't tested any other charge. The valence-band top is the perfect cell's highest level, moved by r²SCAN's step from its k-point to the true top, and the gap of 4.7 eV is HSE06's by our DFT code.", "As the Fermi level rises through the gap, the defect's charge goes from +3 to +2, then 0. (+3/+2) lies 1.50 eV above the valence-band top and 3.21 eV below the conduction-band bottom. (+2/0) lies 2.82 eV above the valence-band top and 1.90 eV below the conduction-band bottom. It takes more than one electron at once (negative U), and there the charge +1 lies 0.25 eV higher. No negative state was found to be stable in the gap.", "Counting from the valence-band top, the study from r²SCAN's energies, in the same gap, has (+3/+2) at 1.75 eV; (+2/+1) at 3.13 eV; (+1/0) at 3.50 eV.", "At a charge of +3, it has 5 O at 1.79 to 1.97 Å. At a charge of +2, with one unpaired electron and 88% of the atoms' spin on one V, it has 4 O at 1.75 to 1.91 Å, and one V atom has moved 1.3 Å away from it. At a charge of 0, with one unpaired electron and 92% of the atoms' spin on three V, it has 4 O at 1.77 to 1.86 Å.", "At a charge of +1, HSE06 leaves a force of 2.3 eV/Å, net of any in the perfect cell, on an atom of a localised state that misses being stable by 0.25 eV, so that state might gain up to some tenths of an eV by relaxing."]}, "run_times": {"this_property": ["Our DFT code, r²SCAN single point (36 atoms, 24 k-points): 8 s on 16 vCPUs (AMD EPYC).", "Our DFT code, HSE06 single point with band energies (36 atoms, 12 k-points, bands at 4 k-points): 3.2 min on 16 vCPUs (AMD EPYC).", "Our DFT code, r²SCAN single point with band energies (36 atoms, 60 k-points, bands at 4 k-points): 13 s on 16 vCPUs (AMD EPYC).", "Our DFT code, r²SCAN DFPT Γ-point phonons, permittivity and Born charges with their ground state (36 atoms, 24 k-points, further k-points of its own for the field's response): 1.7 min on 16 vCPUs (AMD EPYC).", "pydefect, finite-size charge corrections, 20 runs: 2 to 3 s each on 4 vCPUs, summing to 43 s.", "Its runs, timed or not, include those on the perfect crystal, and the semilocal search for the defect's structures."]}}